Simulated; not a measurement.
{"formula": "Fe4Ni5Pt", "space_group": "C2/m", "property": "magnetic ground state among collinear orders", "method": {"name": "r²SCAN", "program": "dft", "known_error": "On metals of V to Ni other than oxides and halides in our tests, it told rightly whether a magnet has a net moment or is an antiferromagnet in 82 of 96, made strong magnets' net moments 14% too large on average, and gave moments to 13 of 22 that have no magnetic order. Its competing phases and elements may have used any of our builds. Put on one zero, their energies agreed within 0.13 meV per atom in nine of ten, but about one magnetic run in fifty ended in another state."}, "notes": ["The moments are spins alone, and a site's is that within a sphere whose radius is about 0.4 of its atom's shortest bond.", "A label such as Fe1 counts that element's sites, in the structure's order.", "The values with spin–orbit coupling rest on a further run, with no atom moved and the spins started along c. All the others leave it out.", "Moments that are too large can reverse the polarisation's sign, as they do in iron.", "r²SCAN puts the magnetic metals Cr, Fe and Co too low in energy beside many of their compounds, so one that has been made can seem unstable, most of all where that element is among its competing phases.", "In our tests r²SCAN made most magnetic metals' net moments too large, a few by over half. A weak moment can be several times too large, and even a large one may not be real."], "caution": "Some of these results are doubtful; see the notes after them.", "values": {"magnetic_order": "ferromagnetic", "kind_of_order_is_decided_in_this_method": true, "net_moment_μB_per_formula_unit": 15.89, "magnetisation_T": 1.59, "site_moments_μB": {"Fe1": 2.98, "Fe2": 3.13, "Ni1": 0.86, "Ni2": 0.82, "Ni3": 0.81, "Pt": 0.37}, "spin_polarisation_at_fermi_level_percent": -54, "with_spin_orbit": {"sizes_of_spin_moments_μB": {"Fe": {"from": 2.98, "to": 3.13}, "Ni": 0.82, "Pt": 0.37}, "net_spin_moment_μB_per_formula_unit": 15.89}, "without_it_on_the_same_k_points": {"sizes_of_spin_moments_μB": {"Fe": {"from": 2.98, "to": 3.14}, "Ni": 0.83, "Pt": 0.37}, "net_spin_moment_μB_per_formula_unit": 15.92}, "list_of_orders": [{"order": "parallel spins", "energy_meV_per_magnetic_atom": 0}, {"order": "spins opposed in none of the Fe1–Fe1 pairs at 2.47 Å, none of the Fe1–Fe2 pairs at 2.58 Å, none at 3.47 Å and all of the Fe2–Fe2 pairs at 3.62 Å", "energy_meV_per_magnetic_atom": 51}, {"order": "spins opposed in all of the Fe1–Fe1 pairs at 2.47 Å, none of the Fe1–Fe2 pairs at 2.58 Å, none at 3.47 Å and none of the Fe2–Fe2 pairs at 3.62 Å", "energy_meV_per_magnetic_atom": 103}]}, "structure": {"cell": {"a": 12.998, "b": 3.577, "c": 5.103, "beta": 101.46}, "sites": [["Fe", "4i", 0.2051, 0, 0.6007], ["Fe", "4i", 0.3954, 0, 0.1856], ["Ni", "2a", 0, 0, 0], ["Ni", "4i", 0.1991, 0, 0.0983], ["Ni", "4i", 0.398, 0, 0.7087], ["Pt", "2c", 0, 0, 0.5]], "relaxed_in": "r²SCAN", "starting_structure": "a calculated one from the Alexandria database"}, "ground_state": {"method": "r²SCAN", "program": "dft", "energy_above_hull_meV_per_atom": 20}, "notes_on_the_results": {"notes": ["By their coarse meshes of k-points, the list's energies can be several meV off.", "The polarisation is averaged over about 0.1 eV, and is negative since it favours the minority spin.", "This is the lowest state found from 27 collinear starts. The list's distances and energies, per Fe or Ni atom, are from rougher runs with fewer k-points, on the structure relaxed from parallel spins. With the two compared states relaxed and with the full k-points, the best other state lies 50 meV per Fe or Ni atom higher. The list leaves out further states, from +110 up."]}}